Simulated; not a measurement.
{"formula": "Zn2Sn2AsP3", "space_group": "C2", "property": "point defect", "of": {"defect": "C on As's site"}, "method": {"name": "HSE06 supercell at one k-point, with the atoms held where r²SCAN left them after a search in PBEsol, and corrected for its size", "program": "VASP 6.6.1, with our DFT code for the band gap and the permittivities, and pydefect 0.10.1 for the correction"}, "notes": ["Charges from +1 to −1 were calculated, in a supercell of 48 atoms whose images lie 10.7 Å apart. There, at one mean-value k-point, away from Γ, VASP relaxed eight defect structures with PBEsol, and then, with r²SCAN, the best at each charge that the defect held. A relaxation stops, often at its first step in the second functional, once it is predicted to gain under 4 meV more in the first or 8 meV in the second, and that gain is counted. One that runs out of steps may have up to 50 meV left. The size correction (after Kumagai and Oba) uses a static permittivity of 13.2 to 13.7 by axis.", "Only the nearest neighbours are listed, so longer bonds may be left out.", "A shallow level's depth isn't the hybrid's own, since the model takes its mass and permittivity from the study in r²SCAN."], "caution": "Some of these results are doubtful; see the notes after them.", "values": {"host_band_gap_eV": 1.39, "stable_charges": [0, -1], "transition_levels": [{"charges": "0/-1", "above_valence_band_eV": 0.02, "below_conduction_band_eV": 1.37, "kind": "shallow acceptor"}]}, "structure": {"cell": {"a": 12.781, "b": 5.695, "c": 5.71, "beta": 116.55}, "sites": [["Zn", "4c", 0.1293, 0, 0.8695], ["Sn", "4c", 0.1256, 0.512, 0.379], ["As", "2a", 0, 0.229, 0], ["P", "2b", 0, 0.7797, 0.5], ["P", "4c", 0.2501, 0.2582, 0.7693]], "relaxed_in": "r²SCAN", "starting_structure": "a calculated one from the Open Quantum Materials Database"}, "ground_state": {"method": "r²SCAN", "program": "our DFT code", "energy_above_hull_meV_per_atom": 3, "magnetic_order": "none"}, "notes_on_the_results": {"notes": ["VASP then ran HSE06 on two of the defect's structures and on the perfect cell, with the atoms held. Those are the states that were stable in r²SCAN or might become so, and the hybrid hasn't tested any other charge. The valence-band top is the perfect cell's highest level, moved by r²SCAN's step from its k-point to the true top, and the gap of 1.4 eV is HSE06's by our DFT code. These values leave out spin–orbit coupling, which narrows the ground state's gap by 0.04 eV.", "As the Fermi level rises through the gap, the defect's charge goes from 0 to −1. (0/−1) is shallow: no deeper state of its hole was found, and a hydrogen-like model with a calculated band mass of 0.31 free-electron masses binds it by roughly 0.023 eV. No positive state was found to be stable in the gap.", "Counting from the valence-band top, the study from r²SCAN's energies, in the same gap, has (0/−1) shallow, about 0.023 eV from the valence-band top by a hydrogen-like model.", "At a charge of −1, it has 2 Zn at 2.07 Å and 2 Sn at 2.18 Å, where As had 2 Zn at 2.47 Å and 2 Sn at 2.60 Å.", "In HSE06 some of the charge is in a band at a charge of 0, so that state is left out.", "These further numbers aren't settled. A state at a charge of 0 isn't counted, since some of the charge is in a band. If it is counted, then by HSE06's own states, at 0 and −1, (0/−1) lies 0.11 eV above the valence-band top. The energy of so spread a hole depends on the cell. At its one k-point, the perfect crystal's highest filled level lies 0.16 eV below the valence-band top, and the hole gains up to 0.12 eV by exchange with itself.", "The remaining notes are on the crystal's structure and ground state.", "At its size, the gap in r²SCAN is typically 20 to 40% too narrow, by our tests, and can be under half the real one."], "on_the_method": {"known_error": "Only two deep acceptors' levels were checked, which were 0.06 and 0.13 eV deeper than measured."}}, "run_times": {"this_property": ["Our DFT code, r²SCAN single point (8 atoms, 48 k-points): 13 s on 4 vCPUs (Intel Xeon Platinum 8488C).", "Our DFT code, HSE06 single point with band energies (8 atoms, 75 k-points, bands at 3 k-points): 86 s on 16 vCPUs (Intel Xeon).", "Our DFT code, r²SCAN single point with band energies (8 atoms, 5×5×5 k-mesh, bands at 4 k-points): 14 s on 4 vCPUs (Intel Xeon).", "Our DFT code, r²SCAN DFPT Γ-point phonons, permittivity and Born charges with their ground state (8 atoms, 128 k-points, 9×9×9 k-mesh for the density and further k-points of its own for the field's response): 2.2 min on 16 vCPUs (AMD EPYC).", "pydefect, finite-size charge corrections, 8 runs: 2 to 3 s each on 4 vCPUs (AMD EPYC), summing to 19 s.", "Its runs, timed or not, include those on the perfect crystal, and the semilocal search for the defect's structures."]}}